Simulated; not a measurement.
{"material": "amorphous Al₄₀Si₄₀Ca₂₀ oxide", "nominal_atomic_percent": {"Al": 15.38, "Ca": 7.69, "O": 61.54, "Si": 15.38}, "how_its_cells_were_made": "The learned potential PET-MAD-S 1.6 cooled 6 melts of about 104 atoms (starting temperature 4000 to 4400 K) at 89 to 96 K/ps, with its pressure corrected to DFT's, to 45% of their starting temperature, and then to 300 K in a few ps. VASP, in r²SCAN+rVV10 without spin, then relaxed each glass's atoms and volume at 0 K. Springs kept the hot anions from pairing. So fast a quench leaves more disorder than a real glass has, and the composition may really crystallise or unmix.", "cells": 6, "density": {"method": "The volume that VASP's r²SCAN+rVV10 gave after the learned potential's quench.", "known_error": "It was 4% from the measured density (root mean square) in 45 oxide glasses and dense films.", "g_per_cm3": 2.71}, "thermal_conductivity": {"method": "Calculated by the harmonic theory of Allen and Feldman, in r²SCAN+rVV10 without spin, by our plane-wave PAW DFT code. That relaxed each cell's atoms again at its volume, to 0.003 eV/Å, and found its force constants by perturbation theory, at 500 eV and Γ. They were interpolated to 4×4×4 wavevectors, with the long-ranged forces of the Born charges. A mode's diffusivity sums its couplings to the others by the heat flux, and we gave that sum's delta function a Gaussian's standard deviation of 1.3 to 1.4 meV, which is four spacings of the lower half of the modes. The modes have Bose–Einstein statistics, and the structure is frozen at every temperature. Anharmonicity, the long free paths of sound waves, any electrons' heat and a film's interfaces are left out.", "known_error": "It usually reads low, and it failed its check on films. For about 55 bulk oxide glasses at room temperature, it gave a median 0.8 of the measured value, and 0.65 to 1.1 for eight in ten. About a quarter of those were measured as diffusivities, which we multiplied by our own heat capacities. For 19 oxide and nitride films the median was 0.8 too, but that range was 0.5 to 1.6, and it predicted the changes between one laboratory's films no better than assuming none. In–Zn and In–Ga–Zn oxides read 0.45 to 0.75, and no oxide of Hf or Zr could be checked. Other temperatures are nearly unchecked, and the cold values can be much lower still, as Si₃N₄'s was at 100 K.", "numerical_tests": "In tests on three to fourteen oxide cells each, other k-points, a higher cutoff or HSE06 moved the value at 300 K by under 2%. Twice the atoms moved Al₂O₃'s by 2%, and SiO₂'s by −1 ± 8%. VASP's force constants, with our own sum, agreed within 3% in two cells.", "at_300_k_w_per_m_k": 0.959, "its_standard_error_over_the_cells": 0.02, "by_cell_at_300_k_w_per_m_k": {"1": 0.993, "2": 0.954, "3": 0.925, "4": 0.896, "5": 0.964, "6": 1.02}, "thermal_diffusivity_at_300_k_mm2_per_s": 0.472, "by_temperature_w_per_m_k": {"100 K": 0.465, "150 K": 0.658, "200 K": 0.793, "250 K": 0.889, "300 K": 0.959, "400 K": 1.05, "500 K": 1.11, "600 K": 1.14}}, "minimum_thermal_conductivity": {"method": "Cahill and Pohl's formula, for comparison, with the speeds of sound from Voigt's averages of VASP's r²SCAN+rVV10 elastic constants. For those a learned potential proposed how the ions follow a strain.", "known_error": "For about 75 oxides and nitrides, the value at 300 K was a median 1.0 times the measured one, and 0.7 to 1.6 for eight in ten. Such cells' Young's moduli average about a fifth under the measured ones, so the speeds are probably a tenth low.", "longitudinal_and_transverse_speeds_km_per_s": [6.37, 3.54], "at_300_k_w_per_m_k": 1.1, "at_high_temperature_w_per_m_k": 1.3}, "thermodynamics": {"method": "Our harmonic sums over the same r²SCAN+rVV10 modes of our DFT code, at constant volume.", "known_error": "They weren't checked against measurements. They leave out anharmonicity, expansion, the glass transition and the configurational entropy.", "heat_capacity_j_per_g_k": {"100 K": 0.269, "150 K": 0.427, "200 K": 0.557, "250 K": 0.663, "300 K": 0.75, "400 K": 0.875, "500 K": 0.956, "600 K": 1.01}, "vibrational_entropy_at_300_k_j_per_k_and_mole_of_atoms": 15.2, "zero_point_energy_mev_per_atom": 92.1}, "vibrations": {"method": "Our sums over the same harmonic r²SCAN+rVV10 modes and Allen–Feldman diffusivities of our DFT code, with the cells pooled. A participation ratio is 1 where all atoms share a mode's energy equally.", "known_error": "They weren't checked against measurements. In four cells of various glasses, VASP's wavenumbers agreed within about 5 cm⁻¹ (root mean square). So small a cell describes the lowest band poorly, and overstates a localised mode's participation ratio.", "columns": ["per cent of the modes", "their mean diffusivity in mm²/s", "per cent of the conductivity at 300 K", "their mean participation ratio at Γ", "per cent of the infrared intensity at Γ, by the Born charges of every cell"], "by_wavenumber_per_cm": {"0 to 100": [5.2, 0.911, 15.5, 0.37, 0.5], "100 to 200": [13.9, 0.633, 27.8, 0.41, 2.4], "200 to 300": [14.6, 0.524, 22.4, 0.45, 4.3], "300 to 400": [13.3, 0.442, 15.4, 0.48, 6.7], "400 to 500": [11.3, 0.326, 8.4, 0.43, 9.9], "500 to 600": [7.2, 0.245, 3.3, 0.33, 5.6], "600 to 700": [7.6, 0.268, 3.2, 0.3, 8.6], "700 to 800": [7.2, 0.208, 1.9, 0.25, 10.5], "800 to 900": [3.9, 0.103, 0.4, 0.1, 10.7], "900 to 1000": [7.0, 0.163, 0.8, 0.14, 20.7], "1000 to 1100": [6.0, 0.205, 0.7, 0.14, 14.0], "1100 to 1200": [2.6, 0.197, 0.2, 0.07, 5.7], "1200 to 1300": [0.1, 0.084, 0.0, 0.02, 0.4]}}, "dielectric_response": {"method": "Perturbation theory in r²SCAN+rVV10 by our DFT code, on a shifted 2×2×2 mesh, with the ions' part from the harmonic modes at Γ. One soft mode can dominate that part in a cell, so these are medians over every cell.", "known_error": "These weren't themselves checked against measurements. In 356 oxide cells both constants were a median 2% above those of a method in VASP, whose static constant erred by about 25% against measured oxides. That one was 1.6 to 1.8 times too high for five of nine films with much La or Zr, and only 0.4 to 0.6 of the four highest measured constants, those of Nb₂O₅, SrTa₂O₆, LaLuO₃ and a bismuth borate.", "electronic_dielectric_constant": 2.54, "static_dielectric_constant": 6.71, "mean_born_charges_e": {"Al": 2.64, "Ca": 2.38, "O": -1.73, "Si": 3.09}}, "run_times": ["r²SCAN+rVV10 relaxation, perturbation theory with a field and Allen–Feldman sums in our DFT code, 6 runs (104 atoms): 414 to 563 s each on 16 vCPUs (AMD EPYC)."]}